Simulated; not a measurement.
{"formula": "GaAlS3", "space_group": "Cc", "property": "relaxed structure and formation energy", "method": {"name": "r²SCAN", "program": "dft", "known_error": "On compounds other than oxides and halides in our tests, it missed measured formation enthalpies by 0.06 eV per atom and volumes by 1.6% on average. Its competing phases and elements may have used any of our builds. Put on one zero, their energies agreed within 0.13 meV per atom in nine of ten, but about one magnetic run in fifty ended in another state."}, "notes": ["A learned potential took the relaxation's first steps, and DFT finished it. No distortion of lower symmetry was looked for, except any that an order of spins or orbitals brings, so the crystal may be unstable against one.", "The hull is built from a list of measured and predicted phases of these elements, in the same method. Most of those were relaxed by a learned potential and then loosely by DFT, which in a few left the potential's cell as it was.", "A label such as S1 counts that element's sites, in the structure's order.", "The gap in r²SCAN is typically 20 to 30% too narrow, by our tests."], "values": {"formation_energy_eV_per_atom": -1.026, "energy_above_hull_meV_per_atom": 10, "cohesive_energy_eV_per_atom": 4.08, "band_gap_eV": 2.76, "gap_is_direct": true, "least_direct_gap_eV": 2.76, "density_g_per_cm3": 2.92, "volume_Å3_per_atom": 21.96, "magnetic_order": "none", "dimensions_of_bonding": 3, "is_polar": true, "nearest_neighbours_Å": {"Al–S": 2.18, "Ga–S": 2.2}, "neighbours": {"Ga": "4 S at 2.20 to 2.33 Å [GaS₄ tetrahedron, angles 106 to 115°]", "Al": "4 S (1 at 2.18, 1 at 2.29 and 2 at 2.30 Å) [AlS₄ tetrahedron, angles 104 to 115°]", "S1": "1 Al at 2.30 Å and 2 Ga at 2.31 and 2.33 Å", "S2": "2 Al at 2.29 and 2.30 Å and 1 Ga at 2.32 Å", "S3": "1 Al at 2.18 Å and 1 Ga at 2.20 Å (Al–S–Ga 108°)"}, "shortest_distances_of_other_pairs_Å": {"Ga–Al": 3.54, "Al–Al": 3.63, "Ga–Ga": 3.75}, "lowest_mixture_of_other_formulas": [{"formula": "Al2S3", "space_group": "I4_1/amd", "share_of_atoms": 0.5, "formation_energy_eV_per_atom": -1.244, "structure_is_from": "the Materials Project"}, {"formula": "Ga2S3", "space_group": "Cc", "share_of_atoms": 0.5, "formation_energy_eV_per_atom": -0.813, "structure_is_from": "the Materials Project"}], "energy_above_that_mixture_meV_per_atom": 3}, "structure": {"cell": {"a": 11.277, "b": 6.476, "c": 7.04, "beta": 121.31}, "sites": [["Ga", "4a", 0, 0.0996, 0], ["Al", "4a", 0.1583, 0.4325, 0.4885], ["S", "4a", 0.127, 0.09, 0.3844], ["S", "4a", 0.2933, 0.4208, 0.8701], ["S", "4a", 0.4588, 0.0887, 0.3562]], "relaxed_in": "r²SCAN", "before_relaxation": {"source": "a calculated one, made by putting other elements into a structure from the Materials Project or the Crystallography Open Database and relaxing it with the learned potential PET-OMat", "space_group": "Cc", "cell": {"a": 11.441, "b": 6.572, "c": 7.086, "beta": 121.23}, "sites": [["Ga", "4a", 0, 0.1003, 0], ["Al", "4a", 0.1583, 0.4352, 0.4875], ["S", "4a", 0.1261, 0.094, 0.3856], ["S", "4a", 0.2931, 0.4232, 0.8683], ["S", "4a", 0.4612, 0.0927, 0.35]]}}, "notes_on_the_results": {"notes": ["Through its 4 S, Ga shares corners with 2 Ga (Ga–S–Ga 108°) and 5 Al. Through its 4 S, Al shares corners with 5 Ga and 2 Al (Al–S–Al 104°).", "The formation energy is relative to α-Ga, fcc Al and orthorhombic S₈.", "The crystal lies 10 meV per atom above another structure of this formula, one built by analogy with a form of GaCrSe₃, in space group Pnma. That structure has a formation energy of −1.036 eV per atom and 20.9 Å³ per atom, and is listed with 20 atoms in its primitive cell. On its own mesh of k-points, that structure's gap is 3.2 eV in r²SCAN.", "No moments survive from a start with parallel spins.", "The band gap is direct, at Γ. The valence bands are as high at a point near k = (0, 0.22, 0), to within 0.01 eV. Here k is in the reciprocal axes of the conventional cell."]}, "run_times": {"relaxation_and_ground_state": ["The learned potential PET-MAD, first guess at the structure, which DFT may not use (10 atoms): 18 s on 4 vCPUs (AMD EPYC).", "r²SCAN single point, 2 runs (10 atoms): 11 s (48 k-points, spin-polarised) and 11 s (180 k-points) on 4 vCPUs (AMD EPYC).", "r²SCAN relaxation (10 atoms, 48 k-points, 7 steps): 17 s on 4 vCPUs (Intel Xeon 6975P-C).", "r²SCAN single point with band energies, 2 runs (10 atoms, 48 k-points): 15 s (bands at 29 k-points) and 35 s (bands at 109 k-points) on 4 vCPUs (Intel Xeon).", "Together these used 7.1 vCPU-minutes."]}}